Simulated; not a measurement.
{"formula": "K3Ce3US8", "space_group": "R-3m", "property": "Bader charges", "method": {"name": "r²SCAN+rVV10, with Bader's analysis of the density", "program": "our DFT code", "known_error": "In our tests on over 100 crystals, our DFT code's and VASP's mean charges of an element differed by 0.01 e in the median, and by about 0.3 e at most, in perchlorates, where our DFT code's match a calculation with all the electrons."}, "notes": ["Sites are numbered by element in the order of the structure's list, and are given only where an element's atoms differ by 0.05 e or more.", "A Bader charge is not an oxidation state: in a salt it's usually smaller, and in an alloy it also counts how the atoms share the space.", "Our own script averages the atoms' charges, and gives any maximum of the density on a bond between two like atoms of a non-metal or metalloid to those atoms.", "The values leave out spin–orbit coupling.", "The remaining notes are on the crystal's structure and ground state.", "r²SCAN leaves the 4f electron of trivalent Ce at the Fermi level, which can make an insulator a metal. A partly filled 4f shell has several states in r²SCAN, and a calculation can end in one that is up to 0.1 eV per atom above the lowest.", "A partly filled 5f shell has several states in r²SCAN, and a calculation can end in one that is up to 0.1 eV per atom above the lowest, with another gap and another ranking of the magnetic orders.", "The ground state's moments on uranium are the spins alone, without the orbital moments that spin–orbit coupling brings. The real moments on uranium, and their order, may be quite different, or they may vanish.", "r²SCAN puts the filled 5f levels of uranium too high and the empty ones too low, so the real gap may be much wider than r²SCAN's.", "r²SCAN+rVV10 can choose the wrong magnetic order, or give one to a crystal that really has none."], "caution": "The crystal's structure or ground state is in some doubt; see the notes after the results.", "structure": {"cell": {"a": 8.364, "c": 21.903}, "sites": [["K", "9d", 0.5, 0, 0.5], ["Ce", "9e", 0.5, 0, 0], ["U", "3a", 0, 0, 0], ["S", "6c", 0, 0, 0.2635], ["S", "18h", 0.1594, 0.8406, 0.0667]], "relaxed_in": "r²SCAN+rVV10", "starting_structure": "a calculated one from the Alexandria database"}, "values": {"mean_charges_e": {"K": 0.82, "Ce": 1.89, "U": 2.12, "S": -1.28}, "charges_of_unlike_sites_e": {"S1": -1.34, "S2": -1.26}, "mean_basin_volumes_Å3": {"K": 21.8, "Ce": 20.8, "U": 19.8, "S": 35.3}}, "ground_state": {"method": "r²SCAN+rVV10", "program": "our DFT code", "energy_above_hull_meV_per_atom": 31, "magnetic_order": "ferromagnetic", "kind_of_order_is_decided_in_this_method": false}, "notes_on_the_results": {"notes": ["The basins leave out 3% of the cell, where the density is under 0.001 electrons per bohr³.", "The remaining notes are on the crystal's structure and ground state.", "The magnetic order is undecided, since the lowest states are too close to rank with confidence."]}, "run_times": {"this_property": ["Our DFT code, r²SCAN+rVV10 single point with Bader charges (15 atoms, 96 k-points, spin-polarised): 26 min on 16 vCPUs (Intel Xeon)."]}}